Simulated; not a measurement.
{"formula": "La3Ga4Cl", "space_group": "I4/mcm", "property": "relaxed structure and formation energy", "method": {"name": "r²SCAN", "program": "dft", "known_error": "On alloys and other crystals with few anions or none in our tests, it missed measured formation enthalpies by 0.05 eV per atom and volumes by 1.5% on average. Its competing phases and elements may have used one too. Put on one zero, their energies agreed within 0.13 meV per atom in nine of ten, but about one magnetic run in fifty ended in another state."}, "notes": ["A learned potential took the relaxation's first steps, and DFT finished it. No distortion of lower symmetry was looked for, except any that an order of spins or orbitals brings, so the crystal may be unstable against one.", "The hull is built from a list of measured and predicted phases of these elements, in the same method. Most of those were relaxed by a learned potential and then loosely by DFT, which in a few left the potential's cell as it was.", "The states at the Fermi level are averaged over about 0.1 eV.", "A label such as La1 counts that element's sites, in the structure's order.", "The formation energy is relative to double hcp La, α-Ga and Cl₂ molecules.", "Our list of phases has no other structure of this formula, so none was compared."], "values": {"formation_energy_eV_per_atom": -1.152, "energy_above_hull_meV_per_atom": 0, "cohesive_energy_eV_per_atom": 4.21, "band_gap_eV": 0.0, "states_at_fermi_level_per_eV_per_atom": 0.3, "unenhanced_sommerfeld_coefficient_mJ_per_K2_per_mol_of_atoms": 0.71, "density_g_per_cm3": 6.33, "volume_Å3_per_atom": 23.98, "magnetic_order": "none", "dimensions_of_bonding": 3, "is_polar": false, "nearest_neighbours_Å": {"Ga–Ga": 2.6, "La–Cl": 2.85}, "neighbours": {"La1": "2 Cl at 2.85 Å (180° apart) and 8 Ga at 3.20 Å", "La2": "2 Cl at 3.08 Å, 8 Ga (2 at 3.23, 4 at 3.38 and 2 at 3.43 Å) and 1 La at 3.72 Å", "Ga": "3 Ga (2 at 2.60 and 1 at 2.73 Å) and 6 La at 3.20 to 3.43 Å [1 more Ga at 3.31 Å]", "Cl": "6 La (2 at 2.85 and 4 at 3.08 Å) [ClLa₆ octahedron]"}, "lowest_mixture_of_other_formulas": [{"formula": "La4Ga5Cl2", "space_group": "Cmmm", "share_of_atoms": 0.688, "formation_energy_eV_per_atom": -1.31, "structure_is_by_analogy": true}, {"formula": "La2Ga3", "space_group": "Cmcm", "share_of_atoms": 0.312, "formation_energy_eV_per_atom": -0.768, "structure_is_from": "Alexandria"}], "energy_above_that_mixture_meV_per_atom": -11}, "measured": ["Measured at an unlisted temperature: a = 8.195 Å and c = 11.363 Å (Zheng et al., Inorganic Chemistry, 2003; COD 4327452). The relaxed volume is 0.5% larger. In the measured cell, the relaxed fractional coordinates put every atom within 0.02 Å of its measured place.", "Measured: volume 23.85 Å³/atom (293 K, diffraction)."], "structure": {"cell": {"a": 8.197, "c": 11.419}, "sites": [["La", "4a", 0, 0, 0.25], ["La", "8h", 0.1606, 0.6606, 0], ["Ga", "16l", 0.1427, 0.6427, 0.2998], ["Cl", "4c", 0, 0, 0]], "relaxed_in": "r²SCAN", "before_relaxation": {"source": "a measured one from the Crystallography Open Database", "space_group": "I4/mcm", "cell": {"a": 8.195, "c": 11.363}, "sites": [["La", "4a", 0, 0, 0.25], ["La", "8h", 0.161, 0.661, 0], ["Ga", "16l", 0.1432, 0.6432, 0.3008], ["Cl", "4c", 0, 0, 0]]}}, "notes_on_the_results": {"notes": ["The relaxed crystal is itself among the listed phases, one from the Materials Project, and the Materials Project or the COD lists a sample in its space group.", "No lower state came from starting with parallel spins.", "Its electrons could fill whole bands, but these overlap the next by at least 0.72 eV."]}, "run_times": {"relaxation_and_ground_state": ["r²SCAN single point, 3 runs (16 atoms): from 16 s (5×5×5 k-mesh, light settings) to 44 s (3×3×3 k-mesh, spin-polarised) on 4 vCPUs (AMD EPYC), summing to 94 s.", "r²SCAN single point, 2 runs (16 atoms, 5×5×5 k-mesh, spin-polarised, light settings): 11 to 12 s each on 16 vCPUs (AMD EPYC).", "r²SCAN relaxation (16 atoms, 5×5×5 k-mesh, 5 steps): 12 s on 16 vCPUs (AMD EPYC).", "r²SCAN single point with band energies, 3 runs (16 atoms, 5×5×5 k-mesh): from 15 s (bands at 23 k-points) to 30 s (bands at 201 k-points) on 16 vCPUs (AMD EPYC), summing to 62 s.", "r²SCAN single point with band energies (16 atoms, 5×5×5 k-mesh, bands at 17 k-points): 26 s on 4 vCPUs (AMD EPYC).", "Together these used 34 vCPU-minutes."]}}